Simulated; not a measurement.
{"material": "A free film of monoclinic (P2₁/c) Hf0.5Zr0.5O2 with (101) faces, 12 layers of cations thick, at its crystal's own lattice, bare", "series": ["A free film of monoclinic (P2₁/c) Hf0.5Zr0.5O2 with (101) faces, at its crystal's own lattice, bare. What changes is the thickness.", "A free film of a compound in the phase monoclinic (P2₁/c) with (101) faces, 12 layers of cations thick, at its crystal's own lattice, bare. What changes is the compound.", "A free film of Hf0.5Zr0.5O2 with faces that come from the fluorite cube's {110}, 12 layers of cations thick, at its crystal's own lattice, bare. What changes is the phase and its face."], "method": "Plane-wave PAW DFT in VASP 6.6.1, with static nuclei and a 600 eV cutoff, on a neutral periodic film of Hf12Zr12O48 with 14 Å of vacuum and a dipole correction. It was cut from the crystal's r²SCAN+rVV10 structure (indexed on a cell of 5.107, 5.209 and 5.268 Å at 90.0°, 99.2° and 90.0°), with a face of 5.209 × 7.902 Å at 90.0°. Hf and Zr fill alternate planes, which cross the film. Energies are on a 2×1 k-mesh that is shifted off Γ. Levels are on a 2×2 one with Γ, which can miss a band's edge, and so are HSE06's energies, as differences from r²SCAN+rVV10's. One-shot HSE06 is HSE06's energy and levels on r²SCAN+rVV10's orbitals, without self-consistency. There is no vibrational energy, substrate or electrode. The learned potential PET-MAD, with an electrostatic term of ours, relaxed 1346 arrangements of a face on 4 cuts of the crystal, with the inside held, and then 35 whole films. It also relaxed 12 starts made from the forms that like films take at another thickness or strain, in a smaller cell or in a like compound, or from its own with Hf and Zr exchanged. With steps from PET-MAD, r²SCAN+rVV10 relaxed 2 structures, and this is the lowest that keeps the phase. The others ended +0.17 eV from it. No larger cell was searched, and no other phase unless this film or a like one fell into it. Every atom was free, with no symmetry. The other functionals' values are single points on that structure and on its crystal's. By our own marks, a film keeps its phase if at most a twentieth of its middle layers' bonds break, as few are new, and as vectors they lie within 0.42 Å of the crystal's on average. A bond that moves by over 1.2 Å counts as broken.", "known_errors": ["r²SCAN+rVV10's bare surface energies, as means over Wulff shapes, against 17 measured on oxides, nearly all by calorimetry on powders: 28% off on average (our mark is 25%), and 7 are too large in size; the changes between them are 79% off (mark 50%), and 37 of 49 go the right way. This missed our marks. The measurements disagree too: monoclinic ZrO2 has 3.45 J/m² by its heat of solution (Radha et al., 2009), and 1.93 by that of adsorbing water (Drazin and Castro, 2015).", "r²SCAN+rVV10's shifts of the outer atoms, against 18 from diffraction on TiO2, Al2O3, MgO and ZnO: 64% off on average (our mark is 40%), and 12 are too large in size; 16 of 18 have the right sign. This missed our marks.", "The crystals' ionisation energies in HSE06, one-shot or self-consistent, against 9 from photoemission on oxides and GaN: 7% off on average (our mark is 10%), and 3 are too large in size; the changes between them are 71% off (mark 50%), and 24 of 27 go the right way. This missed our marks.", "A search with twice the effort, from another seed, found a lower form, by over 0.02 J/m², in 0 of 40 bare films that keep their phase. The largest gain was 0.00 J/m², or 0% of their mean surface energy.", "The records give the forms so found, but a film with no such start may have missed as much.", "In PBEsol, Quantum ESPRESSO's energies for each area differ from VASP's by 1.1% on average, in 82 of our bare films.", "On average over the 306 of our bare Hf0.5Zr0.5O2 films that had both, one-shot HSE06 differs from self-consistent HSE06 by 0.2% in the energy for each area, +0.05 eV (+0.6%) in the ionisation energy and +0.13 eV (+2.4%) in the gap."], "thickness_at_the_crystal's_density_nm": 2.02, "r²SCAN+rVV10_phase": "Of the 84 bonds that its middle has as cut, it has broken 0, and it has made 0 new. As vectors they lie 0.05 Å from the crystal's. The coordination there is 6.7. So it keeps its phase.", "energies": {"about": "The film's energy over that of its crystal, for the area of its two faces, so it's their mean.", "surface_energy_J_per_m2": {"r²SCAN+rVV10": 2.014, "r²SCAN": 1.771, "PBEsol": 1.677, "LDA": 1.915, "one-shot HSE06": 1.631, "spread_as_percent_of_the_main_value": 19}, "the_compound's_usual_phase": "monoclinic (P2₁/c)", "the_film's_energy_over_that_phase's_crystal_meV_per_cation": {"r²SCAN+rVV10": 431.2, "r²SCAN": 379.2, "PBEsol": 359.0, "LDA": 410.0, "one-shot HSE06": 349.3}}, "r²SCAN+rVV10_stress": {"about": "The film's stress beyond its crystal's, as the mean of its two faces. It's positive where a face would shrink, and x is along the cell's first axis.", "surface_stress_N_per_m": {"xx": 1.24, "yy": -0.83, "xy": 0.01}}, "levels_eV": {"the_top's_vacuum_over_the_bottom's": {"r²SCAN+rVV10": -0.01, "r²SCAN": -0.01, "PBEsol": -0.01, "LDA": -0.01}, "about_the_edges": "Against the vacuum beside each face. The film's own edges are its last filled and first empty levels, wherever in the film they lie. The crystal's edges are those of the bulk, placed by the mean potential at the middle layers' cations, so they leave out surface states and confinement.", "the_film's_own_edges": {"r²SCAN+rVV10": {"top": {"ionisation_energy": 6.23, "electron_affinity": 1.84}, "bottom": {"ionisation_energy": 6.24, "electron_affinity": 1.85}, "gap": 4.38}, "one-shot HSE06": {"top": {"ionisation_energy": 6.96, "electron_affinity": 1.39}, "bottom": {"ionisation_energy": 6.97, "electron_affinity": 1.4}, "gap": 5.57}}, "the_crystal's_edges": {"r²SCAN+rVV10": {"top": {"ionisation_energy": 6.19, "electron_affinity": 1.92}, "bottom": {"ionisation_energy": 6.2, "electron_affinity": 1.93}, "gap": 4.27}, "one-shot HSE06": {"top": {"ionisation_energy": 6.92, "electron_affinity": 1.47}, "bottom": {"ionisation_energy": 6.93, "electron_affinity": 1.48}, "gap": 5.45}}}, "r²SCAN+rVV10_structure": {"about": "Coordinations are Hoppe's effective ones, with their weighted bond lengths. An anion's charge is Bader's, with its hydrogens'. A face's anions are those down to 1.2 Å under its outer layer of cations.", "space_group_within_0.05_A": "P2_1", "its_cut_leaves_two_like_faces": true, "the_crystal": {"coordination": 6.7, "bond_A": 2.134, "bader_charge_e": 2.66, "anions": ["4 O on 3 cations at 2.09 Å, -1.31 e", "4 O on 4 cations at 2.20 Å, -1.36 e"]}, "layers_of_cations_from_the_top": {"coordination": [4.8, 5.9, 6.8, 6.7, 6.7, 6.7, 6.7, 6.7, 6.7, 6.8, 5.9, 4.8], "bond_A": [2.027, 2.113, 2.132, 2.133, 2.133, 2.133, 2.133, 2.133, 2.133, 2.132, 2.113, 2.028], "bader_charge_e": [2.55, 2.65, 2.66, 2.66, 2.66, 2.66, 2.66, 2.66, 2.66, 2.66, 2.65, 2.55]}, "spacings_between_them_A": [1.251, 1.95, 1.62, 1.712, 1.671, 1.694, 1.671, 1.713, 1.619, 1.95, 1.25], "their_changes_from_the_crystal's_percent": [-25.5, 15.9, -3.5, 1.8, -0.4, 0.7, -0.4, 1.8, -3.5, 15.9, -25.5], "each_face's_anions_and_any_foreign_ones_inside": {"top": ["2 O on 2 cations at 1.99 Å, -1.26 e", "2 O on 3 cations at 2.13 Å, -1.32 e", "1 O on 4 cations at 2.19 Å, -1.36 e"], "bottom": ["2 O on 2 cations at 1.99 Å, -1.26 e", "3 O on 3 cations at 2.11 Å, -1.32 e", "1 O on 4 cations at 2.19 Å, -1.36 e"]}, "cell_A": [[5.209, 0.0, 0.0], [0.0, 7.902, 0.0], [0.0, 0.0, 33.3]], "fractional_positions": {"O": "0.7795 0.2586 0.7904; 0.2735 0.6247 0.7849; 0.2076 0.0354 0.7783; 0.7629 0.6571 0.7701; 0.2593 0.3685 0.7361; 0.6955 0.9841 0.7358; 0.7501 0.4007 0.7197; 0.3143 0.7848 0.7178; 0.8212 0.7335 0.6859; 0.2392 0.1095 0.6858; 0.1716 0.5154 0.6697; 0.7477 0.1393 0.6676; 0.6655 0.4782 0.6345; 0.2604 0.8553 0.6341; 0.7449 0.8807 0.6191; 0.3254 0.2543 0.6174; 0.8297 0.2231 0.5849; 0.2417 0.5937 0.5831; 0.7570 0.6229 0.5682; 0.1576 0.9924 0.5676; 0.6570 0.9691 0.5337; 0.2570 0.3380 0.5329; 0.7412 0.3680 0.5182; 0.3325 0.7358 0.5161; 0.8325 0.7109 0.4839; 0.2412 0.0787 0.4819; 0.7569 0.1088 0.4671; 0.1569 0.4777 0.4663; 0.6575 0.4542 0.4324; 0.2568 0.8238 0.4318; 0.7413 0.8530 0.4169; 0.3293 0.2237 0.4152; 0.8252 0.1924 0.3826; 0.2446 0.5659 0.3809; 0.7598 0.5913 0.3659; 0.1653 0.9685 0.3655; 0.2475 0.3073 0.3323; 0.6716 0.9309 0.3303; 0.7388 0.3371 0.3142; 0.3202 0.7133 0.3141; 0.8135 0.6615 0.2822; 0.2499 0.0462 0.2803; 0.1950 0.4623 0.2642; 0.7587 0.0778 0.2639; 0.2624 0.7893 0.2298; 0.7073 0.4109 0.2216; 0.7728 0.8220 0.2152; 0.2792 0.1879 0.2096", "Hf": "0.5576 0.4416 0.7722; 0.0402 0.6015 0.7266; 0.5483 0.9165 0.6764; 0.0379 0.0840 0.6259; 0.5412 0.3935 0.5770; 0.0397 0.5677 0.5240; 0.5395 0.8791 0.4760; 0.0412 0.0531 0.4230; 0.5375 0.3626 0.3741; 0.0479 0.5300 0.3236; 0.5396 0.8450 0.2734; 0.0572 0.0049 0.2278", "Zr": "0.4532 0.8469 0.7714; 0.9744 0.1599 0.7419; 0.4557 0.3345 0.6750; 0.9569 0.6480 0.6282; 0.4554 0.8258 0.5742; 0.9565 0.1354 0.5269; 0.4566 0.3115 0.4731; 0.9550 0.6209 0.4258; 0.4566 0.7986 0.3718; 0.9553 0.1121 0.3250; 0.4743 0.2866 0.2581; 0.9525 0.5995 0.2286"}}, "run_times": ["a crystal's r²SCAN+rVV10 relaxation in VASP, with steps from PET-MAD (12 atoms): 255 s on 16 vCPUs (AMD EPYC).", "a search of the faces with the learned potential PET-MAD, 3 runs (72 atoms): 428 to 808 s each on 16 vCPUs (AMD EPYC, Intel Xeon).", "a film's r²SCAN+rVV10 relaxation in VASP, with steps from PET-MAD, 2 runs (72 atoms): 750 to 1,721 s each on 16 vCPUs (AMD EPYC).", "relaxations with the learned potential PET-MAD, 2 runs (72 atoms): 40 to 72 s each on 8 vCPUs (AMD EPYC, Intel Xeon).", "a film's single points in VASP, in r²SCAN+rVV10, r²SCAN, PBEsol and the LDA, with Bader's charges by critic2 (72 atoms): 1,267 s on 16 vCPUs (AMD EPYC).", "a film's one-shot HSE06 single point in VASP, after one in r²SCAN+rVV10 (72 atoms): 1,570 s on 32 vCPUs (AMD EPYC).", "a crystal's single points in VASP, in r²SCAN+rVV10, r²SCAN, PBEsol and the LDA, with Bader's charges by critic2 (12 atoms): 245 s on 8 vCPUs (AMD EPYC).", "a crystal's one-shot HSE06 single point in VASP, after one in r²SCAN+rVV10, 2 runs (12 atoms): 210 to 292 s each on 8 vCPUs (AMD EPYC).", "a crystal's single points in VASP, in r²SCAN+rVV10, r²SCAN, PBEsol and the LDA, with Bader's charges by critic2 (12 atoms): 322 s on 16 vCPUs (AMD EPYC)."]}